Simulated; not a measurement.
{"material": "amorphous Ca₂Sm₂O₅ on GaN", "family": "amorphous insulators on GaN and silicon carbide", "design": {"channel": "GaN", "host": "Ca", "guest": "Sm", "share": 0.5, "nitrogen": 0}, "what": "one periodic stack of amorphous Ca₂Sm₂O₅ and GaN(0001), with two interfaces", "formula": "Ca24Ga120Sm24H18N120O69", "method": "Quenched from the melt with the learned potential PET-MAD, and partly relaxed in r²SCAN (our DFT code) with the channel's inner planes held. The barriers use this stack's line-up, HSE06 edges for the channel, and dielectric-dependent PBE0 edges for the vibrating glass. The channel is two mirrored halves, whose backs are capped with hydrogen and face each other across a gap.", "check_against_measurements": {"summary": "Barriers for holes were compared with 18 photoemission values from three groups, mostly of simple oxides on GaN. A change of insulator within one group's values was 0.63 eV off, against 1.03 eV for predicting no change, but among the metal oxides alone it was hardly better than predicting no change. Barriers for electrons failed the same check (1.6 eV off, no better than no change), and oxynitrides, the interface's own dipole and the other properties are unchecked.", "properties": {"barrier for holes": {"bar": "missed, with an error in a change of 0.63 eV, where 0.5 was allowed and predicting no change gives 1.03", "least_change_taken_as_resolved": "0.65 eV"}}, "failed": {"barrier for electrons": "an error in a change of 1.63 eV, against a bar of 0.50 and 1.60 for predicting no change"}}, "known_limit": "Against 12 measured cases on GaN and SiC, ten of this method's conduction edges were within about 0.8 eV, as often high as low. MgO's was about 3 eV too low, and that of an oxide of Al and Ti 1.5 eV too high. So a change in the barrier for electrons between insulators was no better than predicting none. Where our DFT code holds a lanthanide's 4f shell in the core, it uses pslibrary's PAW files with an added f projector. That projector was set by agreement with VASP, so a repeat in VASP isn't wholly independent.", "caveats": ["The learned potential treated Sm as Y. DFT has Sm with its 4f shell in the core, so the edges leave out any 4f levels.", "By our own rule, a cell is partly crystallised if its cations' strongest Bragg peak is over half a perfect crystal's. Glassy ones have 0.15 to 0.4 of it, and some lie between.", "The hybrid's gaps of these glasses can miss those of real films by about 2 eV either way. Silica's is 9.9 eV against a measured 8.9 (Afanas'ev and Stesmans, 2000), and MgO's barriers on GaN are 2.3 eV for holes and 0.1 for electrons, against a measured 1.2 and 2.8 (Supardan and colleagues, 2019)."], "quench_ps": 13.8, "partly_crystallised": false, "strongest_bragg_peak_of_the_cations": 0.329, "barriers_ev": {"electrons": 0.474, "holes": 1.26}, "r2scan_gap_at_one_k_point_ev": 2.164, "largest_force_left_ev_angstrom": 0.233, "structure_from_learned_potential": {"lattice_angstrom": [[9.567, 5.524, 0.0], [-9.567, 5.524, 0.0], [0.0, 0.0, 48.235]], "sites_fractional": [["Ga", 0.9964, 0.4902, 0.5825], ["Ga", 0.1746, 0.834, 0.5806], ["Ga", 0.0012, 0.0024, 0.5723], ["Ga", 0.1747, 0.3381, 0.5817], ["Ga", 0.33, 0.6698, 0.5832], ["Ga", 0.3308, 0.1568, 0.5836], ["Ga", 0.4982, 0.5018, 0.5818], ["Ga", 0.6668, 0.8222, 0.5823], ["Ga", 0.5183, 0.0047, 0.5829], ["Ga", 0.6624, 0.3438, 0.5843], ["Ga", 0.8477, 0.6701, 0.5819], ["Ga", 0.8421, 0.1691, 0.5835], ["N", 0.1607, 0.6608, 0.5681], ["N", 0.3455, 0.9997, 0.5688], ["N", 0.1708, 0.168, 0.5679], ["N", 0.3354, 0.5066, 0.568], ["N", 0.5045, 0.8318, 0.5692], ["N", 0.4921, 0.3297, 0.5692], ["N", 0.6744, 0.6621, 0.5683], ["N", 0.83, 0.997, 0.5684], ["N", 0.6774, 0.1786, 0.5701], ["N", 0.835, 0.4989, 0.5687], ["N", 0.008, 0.8383, 0.5671], ["N", 0.005, 0.3305, 0.5682], ["Ga", 0.1658, 0.6649, 0.5281], ["Ga", 0.3358, 0.0006, 0.5284], ["Ga", 0.1704, 0.1698, 0.527], ["Ga", 0.334, 0.5017, 0.528], ["Ga", 0.4997, 0.8329, 0.5285], ["Ga", 0.4994, 0.3329, 0.5286], ["Ga", 0.6675, 0.6657, 0.5281], ["Ga", 0.8299, 0.9998, 0.5271], ["Ga", 0.6681, 0.1693, 0.5291], ["Ga", 0.8333, 0.499, 0.5284], ["Ga", 0.0006, 0.8313, 0.5265], ["Ga", 0.0006, 0.3332, 0.5281], ["N", 0.0, 0.5, 0.5146], ["N", 0.1667, 0.8333, 0.5146], ["N", 0.0, 0.0, 0.5146], ["N", 0.1667, 0.3333, 0.5146], ["N", 0.3333, 0.6667, 0.5146], ["N", 0.3333, 0.1667, 0.5146], ["N", 0.5, 0.5, 0.5146], ["N", 0.6667, 0.8333, 0.5146], ["N", 0.5, 0.0, 0.5146], ["N", 0.6667, 0.3333, 0.5146], ["N", 0.8333, 0.6667, 0.5146], ["N", 0.8333, 0.1667, 0.5146], ["Ga", 0.0, 0.5, 0.474], ["Ga", 0.1667, 0.8333, 0.474], ["Ga", 0.0, 0.0, 0.474], ["Ga", 0.1667, 0.3333, 0.474], ["Ga", 0.3333, 0.6667, 0.474], ["Ga", 0.3333, 0.1667, 0.474], ["Ga", 0.5, 0.5, 0.474], ["Ga", 0.6667, 0.8333, 0.474], ["Ga", 0.5, 0.0, 0.474], ["Ga", 0.6667, 0.3333, 0.474], ["Ga", 0.8333, 0.6667, 0.474], ["Ga", 0.8333, 0.1667, 0.474], ["N", 0.1667, 0.6667, 0.4607], ["N", 0.3333, 1.0, 0.4607], ["N", 0.1667, 0.1667, 0.4607], ["N", 0.3333, 0.5, 0.4607], ["N", 0.5, 0.8333, 0.4607], ["N", 0.5, 0.3333, 0.4607], ["N", 0.6667, 0.6667, 0.4607], ["N", 0.8333, 1.0, 0.4607], ["N", 0.6667, 0.1667, 0.4607], ["N", 0.8333, 0.5, 0.4607], ["N", 0.0, 0.8333, 0.4607], ["N", 1.0, 0.3333, 0.4607], ["Ga", 0.1667, 0.6667, 0.4202], ["Ga", 0.3333, 1.0, 0.4202], ["Ga", 0.1667, 0.1667, 0.4202], ["Ga", 0.3333, 0.5, 0.4202], ["Ga", 0.5, 0.8333, 0.4202], ["Ga", 0.5, 0.3333, 0.4202], ["Ga", 0.6667, 0.6667, 0.4202], ["Ga", 0.8333, 1.0, 0.4202], ["Ga", 0.6667, 0.1667, 0.4202], ["Ga", 0.8333, 0.5, 0.4202], ["Ga", 0.0, 0.8333, 0.4202], ["Ga", 1.0, 0.3333, 0.4202], ["N", 0.0, 0.5, 0.4069], ["N", 0.1667, 0.8333, 0.4069], ["N", 0.0, 0.0, 0.4069], ["N", 0.1667, 0.3333, 0.4069], ["N", 0.3333, 0.6667, 0.4069], ["N", 0.3333, 0.1667, 0.4069], ["N", 0.5, 0.5, 0.4069], ["N", 0.6667, 0.8333, 0.4069], ["N", 0.5, 0.0, 0.4069], ["N", 0.6667, 0.3333, 0.4069], ["N", 0.8333, 0.6667, 0.4069], ["N", 0.8333, 0.1667, 0.4069], ["Ga", 0.0, 0.5, 0.3663], ["Ga", 0.1667, 0.8333, 0.3663], ["Ga", 0.0, 0.0, 0.3663], ["Ga", 0.1667, 0.3333, 0.3663], ["Ga", 0.3333, 0.6667, 0.3663], ["Ga", 0.3333, 0.1667, 0.3663], ["Ga", 0.5, 0.5, 0.3663], ["Ga", 0.6667, 0.8333, 0.3663], ["Ga", 0.5, 0.0, 0.3663], ["Ga", 0.6667, 0.3333, 0.3663], ["Ga", 0.8333, 0.6667, 0.3663], ["Ga", 0.8333, 0.1667, 0.3663], ["N", 0.1667, 0.6667, 0.353], ["N", 0.3333, 1.0, 0.353], ["N", 0.1667, 0.1667, 0.353], ["N", 0.3333, 0.5, 0.353], ["N", 0.5, 0.8333, 0.353], ["N", 0.5, 0.3333, 0.353], ["N", 0.6667, 0.6667, 0.353], ["N", 0.8333, 1.0, 0.353], ["N", 0.6667, 0.1667, 0.353], ["N", 0.8333, 0.5, 0.353], ["N", 0.0, 0.8333, 0.353], ["N", 1.0, 0.3333, 0.353], ["H", 0.3333, 1.0, 0.3319], ["H", 0.1667, 0.1667, 0.3319], ["H", 0.3333, 0.5, 0.3319], ["H", 0.5, 0.8333, 0.3319], ["H", 0.6667, 0.6667, 0.3319], ["H", 0.6667, 0.1667, 0.3319], ["H", 0.8333, 0.5, 0.3319], ["H", 0.0, 0.8333, 0.3319], ["H", 1.0, 0.3333, 0.3319], ["Ga", 0.0096, 0.5069, 1.0], ["Ga", 0.1598, 0.836, 0.9988], ["Ga", 0.9984, 0.0, 0.0062], ["Ga", 0.1606, 0.3218, 0.9976], ["Ga", 0.3299, 0.6667, 0.9993], ["Ga", 0.347, 0.1684, 0.9968], ["Ga", 0.4952, 0.516, 0.9994], ["Ga", 0.681, 0.8382, 0.0007], ["Ga", 0.5002, 0.9891, 0.9997], ["Ga", 0.667, 0.3348, 0.0068], ["Ga", 0.8194, 0.6488, 0.9992], ["Ga", 0.8312, 0.1825, 0.9974], ["N", 0.1695, 0.6763, 0.0139], ["N", 0.335, 0.9981, 0.0119], ["N", 0.1744, 0.1616, 0.0125], ["N", 0.3211, 0.4943, 0.013], ["N", 0.5052, 0.8264, 0.0136], ["N", 0.5016, 0.3435, 0.012], ["N", 0.667, 0.6665, 0.0145], ["N", 0.8382, 0.0157, 0.0131], ["N", 0.6603, 0.1638, 0.0138], ["N", 0.8377, 0.4965, 0.0147], ["N", 0.9875, 0.8256, 0.0128], ["N", 0.0023, 0.3358, 0.0127], ["Ga", 0.1678, 0.6682, 0.0538], ["Ga", 0.3336, 0.9997, 0.0528], ["Ga", 0.1696, 0.1683, 0.0538], ["Ga", 0.3312, 0.4995, 0.0533], ["Ga", 0.5001, 0.8315, 0.0537], ["Ga", 0.4983, 0.3348, 0.0538], ["Ga", 0.6666, 0.6664, 0.0541], ["Ga", 0.8324, 0.0022, 0.0543], ["Ga", 0.6661, 0.1645, 0.0545], ["Ga", 0.8358, 0.5012, 0.0549], ["Ga", 0.9988, 0.8306, 0.0541], ["Ga", 0.0008, 0.3337, 0.0531], ["N", 0.0, 0.5, 0.0671], ["N", 0.1667, 0.8333, 0.0671], ["N", 0.0, 0.0, 0.0671], ["N", 0.1667, 0.3333, 0.0671], ["N", 0.3333, 0.6667, 0.0671], ["N", 0.3333, 0.1667, 0.0671], ["N", 0.5, 0.5, 0.0671], ["N", 0.6667, 0.8333, 0.0671], ["N", 0.5, 0.0, 0.0671], ["N", 0.6667, 0.3333, 0.0671], ["N", 0.8333, 0.6667, 0.0671], ["N", 0.8333, 0.1667, 0.0671], ["Ga", 0.0, 0.5, 0.1077], ["Ga", 0.1667, 0.8333, 0.1077], ["Ga", 0.0, 0.0, 0.1077], ["Ga", 0.1667, 0.3333, 0.1077], ["Ga", 0.3333, 0.6667, 0.1077], ["Ga", 0.3333, 0.1667, 0.1077], ["Ga", 0.5, 0.5, 0.1077], ["Ga", 0.6667, 0.8333, 0.1077], ["Ga", 0.5, 0.0, 0.1077], ["Ga", 0.6667, 0.3333, 0.1077], ["Ga", 0.8333, 0.6667, 0.1077], ["Ga", 0.8333, 0.1667, 0.1077], ["N", 0.1667, 0.6667, 0.121], ["N", 0.3333, 1.0, 0.121], ["N", 0.1667, 0.1667, 0.121], ["N", 0.3333, 0.5, 0.121], ["N", 0.5, 0.8333, 0.121], ["N", 0.5, 0.3333, 0.121], ["N", 0.6667, 0.6667, 0.121], ["N", 0.8333, 1.0, 0.121], ["N", 0.6667, 0.1667, 0.121], ["N", 0.8333, 0.5, 0.121], ["N", 0.0, 0.8333, 0.121], ["N", 1.0, 0.3333, 0.121], ["Ga", 0.1667, 0.6667, 0.1615], ["Ga", 0.3333, 1.0, 0.1615], ["Ga", 0.1667, 0.1667, 0.1615], ["Ga", 0.3333, 0.5, 0.1615], ["Ga", 0.5, 0.8333, 0.1615], ["Ga", 0.5, 0.3333, 0.1615], ["Ga", 0.6667, 0.6667, 0.1615], ["Ga", 0.8333, 1.0, 0.1615], ["Ga", 0.6667, 0.1667, 0.1615], ["Ga", 0.8333, 0.5, 0.1615], ["Ga", 0.0, 0.8333, 0.1615], ["Ga", 1.0, 0.3333, 0.1615], ["N", 0.0, 0.5, 0.1748], ["N", 0.1667, 0.8333, 0.1748], ["N", 0.0, 0.0, 0.1748], ["N", 0.1667, 0.3333, 0.1748], ["N", 0.3333, 0.6667, 0.1748], ["N", 0.3333, 0.1667, 0.1748], ["N", 0.5, 0.5, 0.1748], ["N", 0.6667, 0.8333, 0.1748], ["N", 0.5, 0.0, 0.1748], ["N", 0.6667, 0.3333, 0.1748], ["N", 0.8333, 0.6667, 0.1748], ["N", 0.8333, 0.1667, 0.1748], ["Ga", 0.0, 0.5, 0.2154], ["Ga", 0.1667, 0.8333, 0.2154], ["Ga", 0.0, 0.0, 0.2154], ["Ga", 0.1667, 0.3333, 0.2154], ["Ga", 0.3333, 0.6667, 0.2154], ["Ga", 0.3333, 0.1667, 0.2154], ["Ga", 0.5, 0.5, 0.2154], ["Ga", 0.6667, 0.8333, 0.2154], ["Ga", 0.5, 0.0, 0.2154], ["Ga", 0.6667, 0.3333, 0.2154], ["Ga", 0.8333, 0.6667, 0.2154], ["Ga", 0.8333, 0.1667, 0.2154], ["N", 0.1667, 0.6667, 0.2286], ["N", 0.3333, 1.0, 0.2286], ["N", 0.1667, 0.1667, 0.2286], ["N", 0.3333, 0.5, 0.2286], ["N", 0.5, 0.8333, 0.2286], ["N", 0.5, 0.3333, 0.2286], ["N", 0.6667, 0.6667, 0.2286], ["N", 0.8333, 1.0, 0.2286], ["N", 0.6667, 0.1667, 0.2286], ["N", 0.8333, 0.5, 0.2286], ["N", 0.0, 0.8333, 0.2286], ["N", 1.0, 0.3333, 0.2286], ["H", 0.3333, 1.0, 0.2498], ["H", 0.1667, 0.1667, 0.2498], ["H", 0.3333, 0.5, 0.2498], ["H", 0.5, 0.8333, 0.2498], ["H", 0.6667, 0.6667, 0.2498], ["H", 0.6667, 0.1667, 0.2498], ["H", 0.8333, 0.5, 0.2498], ["H", 0.0, 0.8333, 0.2498], ["H", 1.0, 0.3333, 0.2498], ["O", 0.3856, 0.8678, 0.8163], ["O", 0.9816, 0.9778, 0.9191], ["O", 0.2085, 0.0731, 0.8207], ["Sm", 0.295, 0.3708, 0.7133], ["Ca", 0.4409, 0.1004, 0.8217], ["Sm", 0.4875, 0.601, 0.8805], ["O", 0.9388, 0.1579, 0.866], ["O", 0.6495, 0.383, 0.6216], ["Ca", 0.97, 0.1014, 0.704], ["O", 0.9794, 0.4524, 0.6211], ["O", 0.6797, 0.1342, 0.8201], ["O", 0.058, 0.3707, 0.8181], ["Ca", 0.4555, 0.5658, 0.7684], ["Ca", 0.5381, 0.327, 0.8799], ["O", 0.268, 0.6032, 0.7773], ["O", 0.6717, 0.7799, 0.7918], ["O", 0.571, 0.0233, 0.6204], ["Sm", 0.6026, 0.0351, 0.7063], ["Sm", 0.9033, 0.6102, 0.8683], ["O", 0.5048, 0.1134, 0.868], ["O", 0.6863, 0.0425, 0.9098], ["Sm", 0.1868, 0.7308, 0.9357], ["O", 0.9017, 0.6056, 0.8119], ["O", 0.75, 0.9543, 0.727], ["Ca", 0.7633, 0.2954, 0.6422], ["O", 0.3045, 0.6905, 0.6202], ["O", 0.9566, 0.6435, 0.9124], ["Ca", 0.5473, 0.4201, 0.9429], ["Ca", 0.2877, 0.026, 0.7051], ["Ca", 0.3656, 0.3176, 0.6418], ["O", 0.8317, 0.812, 0.6711], ["O", 0.4999, 0.1202, 0.6776], ["O", 0.9948, 0.0943, 0.7831], ["Sm", 0.8565, 0.7671, 0.9367], ["O", 0.4803, 0.5572, 0.9628], ["O", 0.1354, 0.2687, 0.961], ["Ca", 0.0531, 0.1559, 0.8266], ["Sm", 0.9498, 0.6323, 0.7639], ["Ca", 0.4112, 0.63, 0.649], ["O", 0.0695, 0.328, 0.7247], ["O", 0.8165, 0.2344, 0.9616], ["O", 0.7478, 0.8497, 0.9649], ["Ca", 0.599, 0.3473, 0.6901], ["Sm", 0.7157, 0.6265, 0.8161], ["Ca", 0.2646, 0.4649, 0.9361], ["O", 0.299, 0.1203, 0.621], ["O", 0.0505, 0.6227, 0.7254], ["O", 0.8386, 0.4826, 0.6786], ["O", 0.6804, 0.7295, 0.9099], ["Sm", 0.8536, 0.9028, 0.7577], ["O", 0.5316, 0.5066, 0.6754], ["O", 0.7706, 0.5735, 0.9636], ["O", 0.8723, 0.161, 0.6213], ["Sm", 0.1043, 0.6503, 0.6425], ["Sm", 0.0577, 0.319, 0.6496], ["O", 0.823, 0.7028, 0.7408], ["O", 0.3881, 0.6976, 0.9072], ["Ca", 0.2045, 0.051, 0.9338], ["O", 0.603, 0.4637, 0.785], ["O", 0.6875, 0.2604, 0.7253], ["O", 0.1513, 0.843, 0.6733], ["O", 0.6849, 0.8041, 0.62], ["Sm", 0.8753, 0.425, 0.9342], ["Sm", 0.6026, 0.913, 0.8147], ["O", 0.5472, 0.8467, 0.6766], ["Ca", 0.375, 0.9805, 0.6413], ["Sm", 0.0904, 0.8439, 0.8245], ["Sm", 0.5472, 0.7855, 0.9412], ["Ca", 0.9461, 0.7234, 0.6988], ["O", 0.8595, 0.3891, 0.8628], ["O", 0.5327, 0.9639, 0.9636], ["O", 0.0387, 0.3879, 0.9136], ["O", 0.1999, 0.3403, 0.619], ["Sm", 0.1973, 0.103, 0.7707], ["Sm", 0.7092, 0.9725, 0.6448], ["Sm", 0.5552, 0.2913, 0.7558], ["O", 0.4937, 0.5247, 0.6192], ["O", 0.4059, 0.104, 0.7753], ["O", 0.3221, 0.6804, 0.9614], ["Ca", 0.6365, 0.729, 0.7027], ["O", 0.0783, 0.0095, 0.7319], ["O", 0.1728, 0.8385, 0.6179], ["O", 0.292, 0.5279, 0.8568], ["O", 0.9043, 0.8067, 0.8476], ["O", 0.3242, 0.9399, 0.9159], ["O", 0.4194, 0.5924, 0.7237], ["O", 0.2769, 0.3335, 0.7627], ["O", 0.172, 0.2369, 0.676], ["Ca", 0.0448, 0.9121, 0.6398], ["O", 0.9135, 0.4134, 0.766], ["O", 0.654, 0.3232, 0.9181], ["O", 0.418, 0.2658, 0.7216], ["O", 0.6459, 0.5344, 0.8569], ["O", 0.1824, 0.5364, 0.6707], ["Ca", 0.3782, 0.8585, 0.8756], ["O", 0.4041, 0.1853, 0.9599], ["Sm", 0.0652, 0.3907, 0.8689], ["Ca", 0.3192, 0.8566, 0.7692], ["Ca", 0.2754, 0.6824, 0.71], ["Sm", 0.7177, 0.1389, 0.8679], ["O", 0.1297, 0.7138, 0.8549], ["Ca", 0.8504, 0.3651, 0.8122], ["Sm", 0.9138, 0.394, 0.714], ["O", 0.895, 0.6947, 0.6193], ["O", 0.3949, 0.912, 0.7256], ["Sm", 0.0997, 0.3762, 0.7707], ["O", 0.0336, 0.5501, 0.9634], ["O", 0.8363, 0.1777, 0.6779], ["O", 0.4172, 0.4122, 0.9049], ["Ca", 0.9299, 0.1506, 0.933], ["Ca", 0.828, 0.9168, 0.8801], ["O", 0.1255, 0.8563, 0.9616], ["Sm", 0.5415, 0.0971, 0.9309], ["Ca", 0.2308, 0.6189, 0.8224], ["O", 0.1109, 0.841, 0.7793], ["Sm", 0.6982, 0.6122, 0.6407], ["O", 0.6194, 0.8831, 0.8569]]}, "structure_after_r2scan": {"lattice_angstrom": [[9.567, 5.524, 0.0], [-9.567, 5.524, 0.0], [0.0, 0.0, 48.235]], "sites_fractional": [["Ga", 0.994, 0.4884, 0.5818], ["Ga", 0.1737, 0.8336, 0.5802], ["Ga", 0.9998, 0.0013, 0.572], ["Ga", 0.1721, 0.3345, 0.5809], ["Ga", 0.3223, 0.6634, 0.584], ["Ga", 0.3305, 0.1564, 0.5832], ["Ga", 0.4962, 0.4975, 0.5817], ["Ga", 0.6603, 0.8183, 0.5826], ["Ga", 0.5146, 0.0028, 0.5829], ["Ga", 0.6648, 0.3434, 0.5825], ["Ga", 0.8472, 0.6728, 0.5811], ["Ga", 0.8393, 0.1663, 0.5824], ["N", 0.1586, 0.6597, 0.568], ["N", 0.3439, 0.9991, 0.5684], ["N", 0.1698, 0.1658, 0.5673], ["N", 0.3342, 0.5044, 0.5681], ["N", 0.4984, 0.8279, 0.5695], ["N", 0.4924, 0.3281, 0.5687], ["N", 0.6718, 0.6609, 0.5684], ["N", 0.8265, 0.9923, 0.5685], ["N", 0.6758, 0.1764, 0.5695], ["N", 0.8353, 0.5015, 0.568], ["N", 0.0083, 0.8384, 0.5665], ["N", 0.0031, 0.3287, 0.5677], ["Ga", 0.1658, 0.6649, 0.5281], ["Ga", 0.3357, 0.0006, 0.5282], ["Ga", 0.1703, 0.1696, 0.5268], ["Ga", 0.334, 0.5019, 0.5282], ["Ga", 0.4986, 0.8322, 0.5289], ["Ga", 0.4991, 0.3327, 0.5285], ["Ga", 0.6671, 0.6654, 0.5282], ["Ga", 0.8292, 0.999, 0.5272], ["Ga", 0.6676, 0.1686, 0.5288], ["Ga", 0.8335, 0.4996, 0.528], ["Ga", 0.0009, 0.8314, 0.5263], ["Ga", 0.0005, 0.3332, 0.5278], ["N", 0.0, 0.5, 0.5146], ["N", 0.1667, 0.8333, 0.5146], ["N", 0.0, 0.0, 0.5146], ["N", 0.1667, 0.3333, 0.5146], ["N", 0.3333, 0.6667, 0.5146], ["N", 0.3333, 0.1667, 0.5146], ["N", 0.5, 0.5, 0.5146], ["N", 0.6667, 0.8333, 0.5146], ["N", 0.5, 0.0, 0.5146], ["N", 0.6667, 0.3333, 0.5146], ["N", 0.8333, 0.6667, 0.5146], ["N", 0.8333, 0.1667, 0.5146], ["Ga", 0.0, 0.5, 0.474], ["Ga", 0.1667, 0.8333, 0.474], ["Ga", 0.0, 0.0, 0.474], ["Ga", 0.1667, 0.3333, 0.474], ["Ga", 0.3333, 0.6667, 0.474], ["Ga", 0.3333, 0.1667, 0.474], ["Ga", 0.5, 0.5, 0.474], ["Ga", 0.6667, 0.8333, 0.474], ["Ga", 0.5, 0.0, 0.474], ["Ga", 0.6667, 0.3333, 0.474], ["Ga", 0.8333, 0.6667, 0.474], ["Ga", 0.8333, 0.1667, 0.474], ["N", 0.1667, 0.6667, 0.4607], ["N", 0.3333, 1.0, 0.4607], ["N", 0.1667, 0.1667, 0.4607], ["N", 0.3333, 0.5, 0.4607], ["N", 0.5, 0.8333, 0.4607], ["N", 0.5, 0.3333, 0.4607], ["N", 0.6667, 0.6667, 0.4607], ["N", 0.8333, 1.0, 0.4607], ["N", 0.6667, 0.1667, 0.4607], ["N", 0.8333, 0.5, 0.4607], ["N", 0.0, 0.8333, 0.4607], ["N", 1.0, 0.3333, 0.4607], ["Ga", 0.1667, 0.6667, 0.4202], ["Ga", 0.3333, 1.0, 0.4202], ["Ga", 0.1667, 0.1667, 0.4202], ["Ga", 0.3333, 0.5, 0.4202], ["Ga", 0.5, 0.8333, 0.4202], ["Ga", 0.5, 0.3333, 0.4202], ["Ga", 0.6667, 0.6667, 0.4202], ["Ga", 0.8333, 1.0, 0.4202], ["Ga", 0.6667, 0.1667, 0.4202], ["Ga", 0.8333, 0.5, 0.4202], ["Ga", 0.0, 0.8333, 0.4202], ["Ga", 1.0, 0.3333, 0.4202], ["N", 0.0, 0.5, 0.4069], ["N", 0.1667, 0.8333, 0.4069], ["N", 0.0, 0.0, 0.4069], ["N", 0.1667, 0.3333, 0.4069], ["N", 0.3333, 0.6667, 0.4069], ["N", 0.3333, 0.1667, 0.4069], ["N", 0.5, 0.5, 0.4069], ["N", 0.6667, 0.8333, 0.4069], ["N", 0.5, 0.0, 0.4069], ["N", 0.6667, 0.3333, 0.4069], ["N", 0.8333, 0.6667, 0.4069], ["N", 0.8333, 0.1667, 0.4069], ["Ga", 0.0, 0.5, 0.3663], ["Ga", 0.1667, 0.8333, 0.3663], ["Ga", 0.0, 0.0, 0.3663], ["Ga", 0.1667, 0.3333, 0.3663], ["Ga", 0.3333, 0.6667, 0.3663], ["Ga", 0.3333, 0.1667, 0.3663], ["Ga", 0.5, 0.5, 0.3663], ["Ga", 0.6667, 0.8333, 0.3663], ["Ga", 0.5, 0.0, 0.3663], ["Ga", 0.6667, 0.3333, 0.3663], ["Ga", 0.8333, 0.6667, 0.3663], ["Ga", 0.8333, 0.1667, 0.3663], ["N", 0.1667, 0.6667, 0.353], ["N", 0.3333, 1.0, 0.353], ["N", 0.1667, 0.1667, 0.353], ["N", 0.3333, 0.5, 0.353], ["N", 0.5, 0.8333, 0.353], ["N", 0.5, 0.3333, 0.353], ["N", 0.6667, 0.6667, 0.353], ["N", 0.8333, 1.0, 0.353], ["N", 0.6667, 0.1667, 0.353], ["N", 0.8333, 0.5, 0.353], ["N", 0.0, 0.8333, 0.353], ["N", 1.0, 0.3333, 0.353], ["H", 0.3333, 1.0, 0.3319], ["H", 0.1667, 0.1667, 0.3319], ["H", 0.3333, 0.5, 0.3319], ["H", 0.5, 0.8333, 0.3319], ["H", 0.6667, 0.6667, 0.3319], ["H", 0.6667, 0.1667, 0.3319], ["H", 0.8333, 0.5, 0.3319], ["H", 0.0, 0.8333, 0.3319], ["H", 1.0, 0.3333, 0.3319], ["Ga", 0.009, 0.5087, 0.0008], ["Ga", 0.1573, 0.8372, 0.9985], ["Ga", 0.9966, 0.9994, 0.0058], ["Ga", 0.1587, 0.3213, 0.9977], ["Ga", 0.3281, 0.667, 0.9992], ["Ga", 0.3447, 0.1701, 0.9969], ["Ga", 0.4942, 0.5167, 0.9994], ["Ga", 0.6796, 0.8393, 0.0013], ["Ga", 0.4969, 0.9915, 0.9996], ["Ga", 0.6658, 0.3355, 0.006], ["Ga", 0.8166, 0.6461, 0.9997], ["Ga", 0.8297, 0.1817, 0.9984], ["N", 0.1698, 0.679, 0.0142], ["N", 0.3322, 0.9998, 0.0121], ["N", 0.1721, 0.1617, 0.0126], ["N", 0.3198, 0.4946, 0.0131], ["N", 0.5041, 0.8287, 0.0132], ["N", 0.5005, 0.344, 0.0121], ["N", 0.6658, 0.6675, 0.0146], ["N", 0.8376, 0.016, 0.0138], ["N", 0.6581, 0.1641, 0.014], ["N", 0.8361, 0.496, 0.0152], ["N", 0.9846, 0.8246, 0.013], ["N", 0.0018, 0.3369, 0.0129], ["Ga", 0.168, 0.6689, 0.0538], ["Ga", 0.3331, 0.9998, 0.0527], ["Ga", 0.1694, 0.1682, 0.0537], ["Ga", 0.3308, 0.4994, 0.0532], ["Ga", 0.4998, 0.8318, 0.0534], ["Ga", 0.4983, 0.335, 0.0536], ["Ga", 0.6664, 0.6664, 0.0541], ["Ga", 0.8326, 0.0024, 0.0544], ["Ga", 0.6656, 0.1648, 0.0544], ["Ga", 0.8353, 0.5007, 0.055], ["Ga", 0.9983, 0.8305, 0.0539], ["Ga", 0.0008, 0.3339, 0.0531], ["N", 0.0, 0.5, 0.0671], ["N", 0.1667, 0.8333, 0.0671], ["N", 0.0, 0.0, 0.0671], ["N", 0.1667, 0.3333, 0.0671], ["N", 0.3333, 0.6667, 0.0671], ["N", 0.3333, 0.1667, 0.0671], ["N", 0.5, 0.5, 0.0671], ["N", 0.6667, 0.8333, 0.0671], ["N", 0.5, 0.0, 0.0671], ["N", 0.6667, 0.3333, 0.0671], ["N", 0.8333, 0.6667, 0.0671], ["N", 0.8333, 0.1667, 0.0671], ["Ga", 0.0, 0.5, 0.1077], ["Ga", 0.1667, 0.8333, 0.1077], ["Ga", 0.0, 0.0, 0.1077], ["Ga", 0.1667, 0.3333, 0.1077], ["Ga", 0.3333, 0.6667, 0.1077], ["Ga", 0.3333, 0.1667, 0.1077], ["Ga", 0.5, 0.5, 0.1077], ["Ga", 0.6667, 0.8333, 0.1077], ["Ga", 0.5, 0.0, 0.1077], ["Ga", 0.6667, 0.3333, 0.1077], ["Ga", 0.8333, 0.6667, 0.1077], ["Ga", 0.8333, 0.1667, 0.1077], ["N", 0.1667, 0.6667, 0.121], ["N", 0.3333, 1.0, 0.121], ["N", 0.1667, 0.1667, 0.121], ["N", 0.3333, 0.5, 0.121], ["N", 0.5, 0.8333, 0.121], ["N", 0.5, 0.3333, 0.121], ["N", 0.6667, 0.6667, 0.121], ["N", 0.8333, 1.0, 0.121], ["N", 0.6667, 0.1667, 0.121], ["N", 0.8333, 0.5, 0.121], ["N", 0.0, 0.8333, 0.121], ["N", 1.0, 0.3333, 0.121], ["Ga", 0.1667, 0.6667, 0.1615], ["Ga", 0.3333, 1.0, 0.1615], ["Ga", 0.1667, 0.1667, 0.1615], ["Ga", 0.3333, 0.5, 0.1615], ["Ga", 0.5, 0.8333, 0.1615], ["Ga", 0.5, 0.3333, 0.1615], ["Ga", 0.6667, 0.6667, 0.1615], ["Ga", 0.8333, 1.0, 0.1615], ["Ga", 0.6667, 0.1667, 0.1615], ["Ga", 0.8333, 0.5, 0.1615], ["Ga", 0.0, 0.8333, 0.1615], ["Ga", 1.0, 0.3333, 0.1615], ["N", 0.0, 0.5, 0.1748], ["N", 0.1667, 0.8333, 0.1748], ["N", 0.0, 0.0, 0.1748], ["N", 0.1667, 0.3333, 0.1748], ["N", 0.3333, 0.6667, 0.1748], ["N", 0.3333, 0.1667, 0.1748], ["N", 0.5, 0.5, 0.1748], ["N", 0.6667, 0.8333, 0.1748], ["N", 0.5, 0.0, 0.1748], ["N", 0.6667, 0.3333, 0.1748], ["N", 0.8333, 0.6667, 0.1748], ["N", 0.8333, 0.1667, 0.1748], ["Ga", 0.0, 0.5, 0.2154], ["Ga", 0.1667, 0.8333, 0.2154], ["Ga", 0.0, 0.0, 0.2154], ["Ga", 0.1667, 0.3333, 0.2154], ["Ga", 0.3333, 0.6667, 0.2154], ["Ga", 0.3333, 0.1667, 0.2154], ["Ga", 0.5, 0.5, 0.2154], ["Ga", 0.6667, 0.8333, 0.2154], ["Ga", 0.5, 0.0, 0.2154], ["Ga", 0.6667, 0.3333, 0.2154], ["Ga", 0.8333, 0.6667, 0.2154], ["Ga", 0.8333, 0.1667, 0.2154], ["N", 0.1667, 0.6667, 0.2286], ["N", 0.3333, 1.0, 0.2286], ["N", 0.1667, 0.1667, 0.2286], ["N", 0.3333, 0.5, 0.2286], ["N", 0.5, 0.8333, 0.2286], ["N", 0.5, 0.3333, 0.2286], ["N", 0.6667, 0.6667, 0.2286], ["N", 0.8333, 1.0, 0.2286], ["N", 0.6667, 0.1667, 0.2286], ["N", 0.8333, 0.5, 0.2286], ["N", 0.0, 0.8333, 0.2286], ["N", 1.0, 0.3333, 0.2286], ["H", 0.3333, 1.0, 0.2498], ["H", 0.1667, 0.1667, 0.2498], ["H", 0.3333, 0.5, 0.2498], ["H", 0.5, 0.8333, 0.2498], ["H", 0.6667, 0.6667, 0.2498], ["H", 0.6667, 0.1667, 0.2498], ["H", 0.8333, 0.5, 0.2498], ["H", 0.0, 0.8333, 0.2498], ["H", 1.0, 0.3333, 0.2498], ["O", 0.3414, 0.8758, 0.8194], ["O", 0.9752, 0.9875, 0.9185], ["O", 0.2046, 0.0945, 0.8202], ["Sm", 0.2987, 0.3874, 0.7129], ["Ca", 0.4269, 0.1122, 0.8226], ["Sm", 0.4789, 0.6161, 0.8786], ["O", 0.9328, 0.1647, 0.866], ["O", 0.6608, 0.3838, 0.6198], ["Ca", 0.9711, 0.1061, 0.7021], ["O", 0.9646, 0.4466, 0.6195], ["O", 0.6596, 0.1361, 0.8186], ["O", 0.0411, 0.3779, 0.8182], ["Ca", 0.4415, 0.597, 0.7674], ["Ca", 0.5108, 0.3279, 0.8794], ["O", 0.266, 0.6333, 0.7778], ["O", 0.6565, 0.7869, 0.7902], ["O", 0.5618, 0.0219, 0.62], ["Sm", 0.6074, 0.0486, 0.7054], ["Sm", 0.8858, 0.6116, 0.8696], ["O", 0.4882, 0.1171, 0.8687], ["O", 0.677, 0.0394, 0.9101], ["Sm", 0.1805, 0.7328, 0.934], ["O", 0.9104, 0.6179, 0.8144], ["O", 0.7487, 0.967, 0.726], ["Ca", 0.7108, 0.2378, 0.6398], ["O", 0.2811, 0.657, 0.6212], ["O", 0.949, 0.6471, 0.9141], ["Ca", 0.5374, 0.4254, 0.942], ["Ca", 0.2925, 0.0506, 0.704], ["Ca", 0.3501, 0.3096, 0.6426], ["O", 0.8647, 0.8834, 0.6705], ["O", 0.5089, 0.1455, 0.674], ["O", 0.0009, 0.1288, 0.7813], ["Sm", 0.8555, 0.7732, 0.9376], ["O", 0.4789, 0.5618, 0.9632], ["O", 0.1326, 0.2662, 0.9611], ["Ca", 0.0447, 0.1669, 0.8265], ["Sm", 0.9118, 0.6284, 0.7643], ["Ca", 0.4403, 0.6491, 0.6455], ["O", 0.0655, 0.33, 0.7238], ["O", 0.8127, 0.2333, 0.9629], ["O", 0.7459, 0.8598, 0.9655], ["Ca", 0.6026, 0.3656, 0.6913], ["Sm", 0.715, 0.6442, 0.817], ["Ca", 0.2581, 0.4668, 0.9367], ["O", 0.2963, 0.1187, 0.6205], ["O", 0.0539, 0.6528, 0.727], ["O", 0.836, 0.5383, 0.6756], ["O", 0.6787, 0.7363, 0.9091], ["Sm", 0.8509, 0.9184, 0.7587], ["O", 0.5238, 0.5171, 0.6767], ["O", 0.7592, 0.5636, 0.9645], ["O", 0.8634, 0.154, 0.6199], ["Sm", 0.0682, 0.6457, 0.6433], ["Sm", 0.0454, 0.3255, 0.6481], ["O", 0.8017, 0.7176, 0.7364], ["O", 0.3698, 0.7072, 0.9066], ["Ca", 0.1933, 0.0623, 0.9347], ["O", 0.6623, 0.4831, 0.783], ["O", 0.6977, 0.2788, 0.721], ["O", 0.1619, 0.8681, 0.6731], ["O", 0.6558, 0.7834, 0.6204], ["Sm", 0.8616, 0.4264, 0.9359], ["Sm", 0.5639, 0.9075, 0.8133], ["O", 0.5435, 0.8502, 0.6758], ["Ca", 0.3699, 0.9756, 0.6423], ["Sm", 0.0913, 0.8565, 0.8256], ["Sm", 0.5432, 0.7982, 0.9407], ["Ca", 0.9626, 0.7728, 0.7007], ["O", 0.8464, 0.39, 0.8621], ["O", 0.511, 0.9674, 0.9629], ["O", 0.0333, 0.3938, 0.9153], ["O", 0.1877, 0.3228, 0.6179], ["Sm", 0.2044, 0.1254, 0.7696], ["Sm", 0.7354, 0.9641, 0.6478], ["Sm", 0.5758, 0.2909, 0.7569], ["O", 0.4895, 0.5054, 0.6193], ["O", 0.4023, 0.1044, 0.7763], ["O", 0.3159, 0.6775, 0.9617], ["Ca", 0.6319, 0.734, 0.7048], ["O", 0.083, 0.0196, 0.7293], ["O", 0.1758, 0.8389, 0.6175], ["O", 0.2873, 0.5461, 0.8532], ["O", 0.8912, 0.8149, 0.8476], ["O", 0.3012, 0.9492, 0.9136], ["O", 0.4121, 0.6173, 0.7228], ["O", 0.2859, 0.3635, 0.7628], ["O", 0.1747, 0.2418, 0.6754], ["Ca", 0.0657, 0.9403, 0.6388], ["O", 0.8961, 0.4143, 0.7648], ["O", 0.6401, 0.3322, 0.9156], ["O", 0.4238, 0.2757, 0.7238], ["O", 0.6231, 0.53, 0.8555], ["O", 0.1252, 0.5273, 0.676], ["Ca", 0.351, 0.8584, 0.8739], ["O", 0.3983, 0.193, 0.9597], ["Sm", 0.0617, 0.4052, 0.8694], ["Ca", 0.2841, 0.8558, 0.7667], ["Ca", 0.2754, 0.7083, 0.7071], ["Sm", 0.7071, 0.145, 0.8673], ["O", 0.1148, 0.7083, 0.8588], ["Ca", 0.835, 0.3743, 0.8122], ["Sm", 0.9341, 0.4253, 0.7105], ["O", 0.8986, 0.7123, 0.6184], ["O", 0.3898, 0.9315, 0.7248], ["Sm", 0.0839, 0.3743, 0.7707], ["O", 0.0278, 0.5588, 0.9649], ["O", 0.8323, 0.1845, 0.6762], ["O", 0.3989, 0.4189, 0.9048], ["Ca", 0.9242, 0.1564, 0.9332], ["Ca", 0.8215, 0.9273, 0.8805], ["O", 0.1206, 0.8666, 0.962], ["Sm", 0.5201, 0.1003, 0.9283], ["Ca", 0.1993, 0.6232, 0.8216], ["O", 0.0764, 0.855, 0.7789], ["Sm", 0.7015, 0.5871, 0.641], ["O", 0.6007, 0.8775, 0.8555]]}, "definitions": "The barrier for holes is the channel's valence edge less the insulator's, and that for electrons is the insulator's conduction edge less the channel's. By our own rule, the glass's valence edge passes over one filled level for every 20 anions, which in oxides usually puts it 0.2 to 0.7 eV under the highest, and with nitrogen can put it further. Its conduction edge passes over up to as many empty levels that are spread over fewer than ten atoms.", "run_times": ["r²SCAN and HSE06 on the channel's crystal in our DFT code (4 atoms): 11 s on 16 vCPUs (Intel Xeon).", "melt, quench and vibrations of the glass with PET-MAD, 6 runs (99 atoms): 1,179 to 1,565 s each on 4 vCPUs (AMD EPYC).", "r²SCAN relaxation of the glass in our DFT code, 6 runs (99 atoms): 153 to 1,030 s each on 16 vCPUs (AMD EPYC, Intel Xeon).", "levels of the glass in our DFT code, once with HSE06 and twice with dielectric-dependent PBE0, 6 runs (99 atoms): 249 to 1,017 s each on 16 vCPUs (AMD EPYC, Intel Xeon).", "melt and quench of the insulator on the channel with PET-MAD, 10 runs (285 atoms): 879 to 1,472 s each on 16 vCPUs (AMD EPYC, Intel Xeon).", "r²SCAN relaxation of the stack in our DFT code, 10 runs (375 atoms): 593 to 1,006 s each on 16 vCPUs (AMD EPYC, Intel Xeon)."]}